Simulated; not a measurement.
{"step": "SiH2F2* → SiHF2* + H*", "face": "Ru(0001)", "about": "Part of a network of reactions for the thermal atomic layer deposition of Ru on itself. The slab was cut from the crystal at rev-vdW-DF2's lattice (a = 2.711, c = 4.276 Å), and is 6.4 Å thick, with its lowest 50% of atoms held. In rev-vdW-DF2's tests of this slab with Cl, CO and an adatom, a finer k-mesh than the energies' moved an energy of adsorption by up to 0.01 eV (0.5%), a wider cell (where the site was the same) by 0.01 eV (0.6%), and more held layers by 0.07 eV (3.3%), where the percentages are of those energies' mean size.", "method": "Plane-wave PAW DFT in our DFT code. rev-vdW-DF2 made the structures and vibrations, from starts that learned potentials proposed, and r²SCAN+rVV10, optB88-vdW and RPBE are single points on those structures. optB88-vdW is close kin to rev-vdW-DF2, so their agreement shows little, and RPBE has no dispersion, so it binds large fragments too weakly. A star marks what is adsorbed. Each fragment is alone in its cell on a clean face, where a film that grows is crowded and rough. Energies are electronic, with no zero-point energy unless they say so. The slab is Ru64, with its lowest 32 atoms held, in a cell of 1.02 nm² by 25 Å, with a dipole correction. Its k-mesh is 2×2 shifted for structures and 3×3 shifted for energies, which are extrapolated from a Gaussian smearing of 0.2 eV. Each energy had a search for lower electronic states. rev-vdW-DF2's also tested for a magnet, and the other methods have spin only where it found one. Wavenumbers are with the slab held still, so by the reduced mass the stretch of a bond to one of its atoms is too low, by up to about half where that atom is much the lighter. Reactants and products are each at their lowest found, and apart, from runs that aren't among those timed here. For a metal complex that any cycle doses, a whole silane, H2, O2, O3 and N2O, that is only among the forms in which it lands from the gas. Free molecules and solids were relaxed in rev-vdW-DF2 too, in cells and meshes of their own, and each method has one cutoff for them and the slab. Atoms count as bonded within 1.22 times the sum of their covalent radii plus 0.1 Å, and hollows of different stacking aren't told apart.", "search": "The learned potential PET-MAD began 18 scans and 40 guesses with the bonds half made, and refined the lowest, which it also tried at 24 other places. Another learned potential climbed from 32 copies of the lowest tops. DFT tried 2 of the lowest paths, and a lower one may exist. Moves between sites and conformers are taken to be faster than the step. One calculator jumped between all these structures, which is the likely cause of any warning on its trajectory's energy.", "known_errors": ["Against 15 barriers of small molecules on Ru, Rh, Ir and NiAl, derived from measurements (three are those of functionals that match molecular beams, one of them RPBE), the mean absolute error was 0.41 eV (46% of the mean size) in rev-vdW-DF2, 0.50 (55%) in r²SCAN+rVV10, 0.35 (39%) in optB88-vdW and 0.16 (18%) in RPBE. On average rev-vdW-DF2 put the 7 from the gas 0.56 eV (77%) too low, the 5 splittings on the surface 0.29 eV (31%) too low and the 3 recombinations 0.28 eV (22%) too high. In rev-vdW-DF2, 29 differences between them of over 0.2 eV (0.87 on average) were 58% off, and 86% had the right sign. So rev-vdW-DF2 missed our pass mark (0.2 eV and 25%, with differences under 50% off and 85% right in sign). RPBE met it. Trends between faces are barely tested. No measured case had a halogen, a precursor or a large ligand, or was on Mo or a silicide.", "A random 162 steps were searched again on PET-MAD alone, about three times as hard and from another seed. In rev-vdW-DF2 its top was over 0.1 eV lower (about 14% of a typical barrier) in 24, and that much higher in 11. Only 10 of the lower ones were converged saddles that lead to the products, and those were at most 0.5 eV lower.", "As a test of the program alone, VASP made r²SCAN+rVV10 single points on the same structures for 1099 steps of smaller fragments without spin. Its barriers differed from our DFT code's by a mean 0.004 eV (0.6% of their mean size), and by at most 0.03."], "outcome": "In DFT a rough band between a minimum of the reactants and one of the products showed no saddle above both, so the top is the highest minimum on it.", "top_above_the_free_molecule_eV": {"rev-vdW-DF2": -0.19, "r²SCAN+rVV10": -0.31, "optB88-vdW": -0.27, "RPBE": 0.16, "range": "0.47 eV, 202% of their mean size (0.12 eV without RPBE)", "signs": "differ, but only by RPBE's"}, "rates": {"about": "By transition-state theory, at kT/h over the highest in free energy of the top and the two sides, with no tunnelling, diffusion or count of equivalent paths. Where two fragments meet, a constant is per site, and is to be multiplied by both coverages. The adsorbate's atoms vibrate harmonically on a rigid slab, with imaginary modes and those under 50 cm⁻¹ raised to that, which understates the entropy of what is loosely bound.", "°C": [200, 300, 400], "backward": {"rev-vdW-DF2_zero_point_change_to_the_top_eV": 0.1, "rev-vdW-DF2_prefactor_over_the_top_at_300_°C_per_s": "1.2e+15", "log10_rate_constant_per_s": {"rev-vdW-DF2": [-11.1, -6.5, -3.2], "r²SCAN+rVV10": [-14.5, -9.2, -5.6], "optB88-vdW": [-8.4, -4.2, -1.3], "RPBE": [-7.1, -3.2, -0.4], "range": [7.4, 6.0, 5.2], "range_without_RPBE": [6.1, 5.0, 4.3]}}}, "in_rev-vdW-DF2": {"apart": {"SiHF2*": "Si to 3 Ru; H to 1 Ru", "H*": "H to 3 Ru"}, "along_the_path": {"before": {"eV_against_the_top_on_the_structures_mesh": 0.0, "parting_Si2–H4_Å": 1.48, "bonded": "no bond to the slab"}, "top": {"eV_against_the_top_on_the_structures_mesh": 0.0, "parting_Si2–H4_Å": 1.48, "bonded": "no bond to the slab"}, "after": {"eV_against_the_top_on_the_structures_mesh": -1.42, "parting_Si2–H4_Å": 2.79, "bonded": "Si to 3 Ru; H to 3 Ru"}}, "at_the_top": {"bonds_to_the_slab_Å": "none, and the nearest contact is 3.02 Å", "own_bonds_Å": {"F1–Si2": 1.6, "Si2–H3": 1.48, "Si2–H4": 1.48, "Si2–F5": 1.6}, "bader_charge_e": -0.05, "bader_charges_e": {"F1": -0.87, "Si2": 3.0, "H3": -0.65, "H4": -0.65, "F5": -0.87}, "work_function_eV": {"clean": 5.3, "with_it": 4.61}, "largest_move_of_a_slab_atom_Å": 0.01, "wavenumbers_cm-1": "35i 26 26 33 41 50 294 676 706 813 855 918 952 2219 2236", "structure_Å": "F1 0.00 0.00 3.05; Si2 0.46 1.24 3.95; H3 1.39 0.73 4.99; H4 -0.75 1.92 4.47; F5 1.27 2.26 3.02"}}, "notes": ["SiH2F2* has no energy, as it relaxed to SiF2* + 2 H*."], "doubts": ["Some of these results are doubtful; see the notes after them."], "notes_on_the_results": {"doubts": ["On PET-MAD the molecule broke as it landed in 90 of 112 tries, so it probably also has a faster way to split than this one."]}, "run_times": ["a search for a fragment's poses with the learned potential PET-MAD (69 atoms): 382 s on 16 vCPUs (AMD EPYC).", "a search for a step's saddles with the learned potential PET-MAD (69 atoms): 800 s on 16 vCPUs (AMD EPYC).", "rev-vdW-DF2 search for a saddle and its ends in our DFT code, with the learned potential PET-MAD choosing the steps (69 atoms): 1,149 s on 16 vCPUs (AMD EPYC).", "rev-vdW-DF2 relaxation of a slab in our DFT code (64 atoms): 29 s on 16 vCPUs (AMD EPYC).", "rev-vdW-DF2 single point on a slab in our DFT code, with a search for lower electronic states, 3 runs (64 to 69 atoms): 18 to 396 s each on 16 vCPUs (AMD EPYC, Intel Xeon).", "r²SCAN+rVV10 single point on a slab in our DFT code, with a search for lower electronic states, 2 runs (64 to 69 atoms): 115 to 198 s each on 16 vCPUs (AMD EPYC).", "optB88-vdW single point on a slab in our DFT code, with a search for lower electronic states, 2 runs (64 to 69 atoms): 35 to 57 s each on 16 vCPUs (AMD EPYC).", "RPBE single point on a slab in our DFT code, with a search for lower electronic states, 2 runs (64 to 69 atoms): 31 to 38 s each on 16 vCPUs (AMD EPYC).", "searches for saddles and their ends with a learned potential, and not DFT (69 atoms): 17 s on one shared H100.", "rev-vdW-DF2 force constants of an adsorbate by finite differences in our DFT code (69 atoms): 584 s on 16 vCPUs (Intel Xeon)."]}